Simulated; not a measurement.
{"formula": "Na2BaPbO4", "space_group": "I-42m", "property": "spin–orbit splittings at the band edges", "method": {"name": "r²SCAN with spin–orbit coupling", "program": "dft", "known_error": "In our tests on 11 semiconductors with no atom heavier than tellurium, r²SCAN's split-off energies were typically 5% under the measured ones (in Carrier and Wei, arXiv:cond-mat/0403409), while its gaps are usually too narrow, and its spin splittings have had only one test against measurement (Sakano et al., arXiv:1205.3005)."}, "notes": ["The bands, and so the gap, were made self-consistent with spin–orbit coupling, with no atom moved.", "Coordinates of k are in the reciprocal axes of the conventional cell.", "The remaining notes are on the crystal's structure and ground state.", "The gap in r²SCAN is typically 20 to 30% too narrow, by our tests."], "structure": {"cell": {"a": 5.997, "c": 7.369}, "sites": [["Na", "4d", 0, 0.5, 0.25], ["Ba", "2a", 0, 0, 0], ["Pb", "2b", 0, 0, 0.5], ["O", "8i", 0.2065, 0.2065, 0.3473]], "relaxed_in": "r²SCAN", "starting_structure": "a calculated one from the Alexandria database"}, "values": {"r²SCAN_gap_without_the_coupling_eV": 2.1, "r²SCAN_gap_with_the_coupling_eV": 2.09, "valence_top_at": "near k = (0.15, 0, 0)", "conduction_bottom_at": "Γ", "valence_spin_splitting_meV": 28, "valence_spin_splitting_coefficient_α_eV_Å": 0.13, "conduction_spin_splitting_meV": 0, "conduction_spin_splitting_coefficient_α_eV_Å": "under 0.05"}, "ground_state": {"method": "r²SCAN", "program": "dft", "energy_above_hull_meV_per_atom": 48, "magnetic_order": "none"}, "notes_on_the_results": {"notes": ["Without the coupling, neither edge is a threefold level that lies clear of the other bands, so no split-off energy is given.", "Spins at the valence edge: the band's two branches lie 28 meV apart. The edge lies 0.153 Å⁻¹ from Γ, where time reversal makes them meet, and 18 meV higher than the band there. Near Γ they part by 2αk, with a linear coefficient α of 0.13 eV Å across [0 0 1] and next to nothing along it. The spins turn the opposite way to k as k goes round the point, in Dresselhaus's pattern. Their component along any one axis makes up at most 50% of their squared length, with each direction of k weighted by its splitting squared.", "Spins at the conduction edge: the band's two branches lie within 1 meV of each other. Near Γ they have no splitting that is linear in k, or one with a coefficient under 0.05 eV Å."]}, "run_times": {"this_property": ["r²SCAN+SOC single point with band energies (8 atoms, 75 k-points, with a search for the band edges): 33 s on 16 vCPUs (AMD EPYC)."]}}